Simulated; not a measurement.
{"material": "amorphous Zr₀.₇Sr₀.₃O₁.₇ on 4H-SiC", "family": "amorphous insulators on GaN and silicon carbide", "design": {"channel": "4H-SiC", "host": "Zr", "guest": "Sr", "share": 0.3, "nitrogen": 0}, "what": "one periodic stack of amorphous Zr₀.₇Sr₀.₃O₁.₇ and 4H-SiC(0001), with two interfaces", "formula": "Sr10Zr24C120H24O70Si120", "method": "Quenched from the melt with the learned potential PET-MAD, and partly relaxed in r²SCAN with the channel's inner planes held. The barriers use this stack's line-up, HSE06 edges for the channel, and dielectric-dependent PBE0 edges for the vibrating glass. The channel is two mirrored halves, whose backs are capped with hydrogen and face each other across a gap.", "check_against_measurements": {"summary": "Barriers for holes were compared with 18 photoemission values from three groups, mostly of simple oxides on GaN. A change of insulator within one group's values was 0.63 eV off, against 1.03 eV for predicting no change, but among the metal oxides alone it was hardly better than predicting no change. Barriers for electrons failed the same check (1.6 eV off, no better than no change), and oxynitrides, the interface's own dipole and the other properties are unchecked.", "properties": {"barrier for holes": {"bar": "missed, with an error in a change of 0.63 eV, where 0.5 was allowed and predicting no change gives 1.03", "least_change_taken_as_resolved": "0.65 eV"}}, "failed": {"barrier for electrons": "an error in a change of 1.63 eV, against a bar of 0.50 and 1.60 for predicting no change"}}, "known_limit": "Against 12 measured cases on GaN and SiC, ten of this method's conduction edges were within about 0.8 eV, as often high as low. MgO's was about 3 eV too low, and that of an oxide of Al and Ti 1.5 eV too high. So a change in the barrier for electrons between insulators was no better than predicting none.", "caveats": ["By our own rule, a cell is partly crystallised if its cations' strongest Bragg peak is over half a perfect crystal's. Glassy ones have 0.15 to 0.4 of it, and some lie between.", "The hybrid's gaps of these glasses can miss those of real films by about 2 eV either way. Silica's is 9.9 eV against a measured 8.9 (Afanas'ev and Stesmans, 2000), and MgO's barriers on GaN are 2.3 eV for holes and 0.1 for electrons, against a measured 1.2 and 2.8 (Supardan and colleagues, 2019)."], "quench_ps": 13.8, "partly_crystallised": false, "strongest_bragg_peak_of_the_cations": 0.248, "barriers_ev": {"electrons": 0.799, "holes": 1.87}, "r2scan_gap_at_one_k_point_ev": 2.853, "largest_force_left_ev_angstrom": 0.096, "structure_from_learned_potential": {"lattice_angstrom": [[9.228, 5.328, 0.0], [-9.228, 5.328, 0.0], [0.0, 0.0, 44.815]], "sites_fractional": [["Si", 0.9974, 0.498, 0.6127], ["Si", 0.1614, 0.8286, 0.6094], ["Si", 0.9958, 0.9967, 0.6112], ["Si", 0.1647, 0.3236, 0.6132], ["Si", 0.3327, 0.671, 0.6135], ["Si", 0.3324, 0.1652, 0.6111], ["Si", 0.5011, 0.5008, 0.6121], ["Si", 0.6654, 0.8319, 0.6123], ["Si", 0.4989, 0.0002, 0.6121], ["Si", 0.6645, 0.3347, 0.61], ["Si", 0.8312, 0.6647, 0.611], ["Si", 0.8306, 0.17, 0.6133], ["C", 0.1645, 0.6628, 0.5975], ["C", 0.3315, 0.9982, 0.5976], ["C", 0.165, 0.1617, 0.5971], ["C", 0.3315, 0.4995, 0.6002], ["C", 0.4997, 0.8335, 0.5982], ["C", 0.4972, 0.3334, 0.5973], ["C", 0.6654, 0.6659, 0.5975], ["C", 0.8305, 0.0014, 0.5986], ["C", 0.6646, 0.1671, 0.5977], ["C", 0.8333, 0.4996, 0.5972], ["C", 0.9959, 0.8311, 0.5968], ["C", 0.0005, 0.3322, 0.599], ["Si", 0.1663, 0.6653, 0.5554], ["Si", 0.3332, 0.9999, 0.5553], ["Si", 0.1663, 0.1659, 0.5552], ["Si", 0.3328, 0.5001, 0.5564], ["Si", 0.4999, 0.8332, 0.5558], ["Si", 0.4993, 0.3335, 0.5551], ["Si", 0.6662, 0.6665, 0.5554], ["Si", 0.8326, 0.0006, 0.5559], ["Si", 0.6664, 0.1664, 0.5555], ["Si", 0.8338, 0.5001, 0.5552], ["Si", 0.9991, 0.833, 0.5549], ["Si", 0.0002, 0.3332, 0.5561], ["C", 0.1667, 0.5, 0.5414], ["C", 0.3333, 0.8333, 0.5414], ["C", 0.1667, 1.0, 0.5414], ["C", 0.3333, 0.3333, 0.5414], ["C", 0.5, 0.6667, 0.5414], ["C", 0.5, 0.1667, 0.5414], ["C", 0.6667, 0.5, 0.5414], ["C", 0.8333, 0.8333, 0.5414], ["C", 0.6667, 1.0, 0.5414], ["C", 0.8333, 0.3333, 0.5414], ["C", 0.0, 0.6667, 0.5414], ["C", 0.0, 0.1667, 0.5414], ["Si", 0.1667, 0.5, 0.4991], ["Si", 0.3333, 0.8333, 0.4991], ["Si", 0.1667, 1.0, 0.4991], ["Si", 0.3333, 0.3333, 0.4991], ["Si", 0.5, 0.6667, 0.4991], ["Si", 0.5, 0.1667, 0.4991], ["Si", 0.6667, 0.5, 0.4991], ["Si", 0.8333, 0.8333, 0.4991], ["Si", 0.6667, 1.0, 0.4991], ["Si", 0.8333, 0.3333, 0.4991], ["Si", 0.0, 0.6667, 0.4991], ["Si", 0.0, 0.1667, 0.4991], ["C", 0.1667, 0.6667, 0.4851], ["C", 0.3333, 0.0, 0.4851], ["C", 0.1667, 0.1667, 0.4851], ["C", 0.3333, 0.5, 0.4851], ["C", 0.5, 0.8333, 0.4851], ["C", 0.5, 0.3333, 0.4851], ["C", 0.6667, 0.6667, 0.4851], ["C", 0.8333, 0.0, 0.4851], ["C", 0.6667, 0.1667, 0.4851], ["C", 0.8333, 0.5, 0.4851], ["C", 0.0, 0.8333, 0.4851], ["C", 0.0, 0.3333, 0.4851], ["Si", 0.1667, 0.6667, 0.4429], ["Si", 0.3333, 0.0, 0.4429], ["Si", 0.1667, 0.1667, 0.4429], ["Si", 0.3333, 0.5, 0.4429], ["Si", 0.5, 0.8333, 0.4429], ["Si", 0.5, 0.3333, 0.4429], ["Si", 0.6667, 0.6667, 0.4429], ["Si", 0.8333, 0.0, 0.4429], ["Si", 0.6667, 0.1667, 0.4429], ["Si", 0.8333, 0.5, 0.4429], ["Si", 0.0, 0.8333, 0.4429], ["Si", 0.0, 0.3333, 0.4429], ["C", 1.0, 0.5, 0.429], ["C", 0.1667, 0.8333, 0.429], ["C", 0.0, 0.0, 0.429], ["C", 0.1667, 0.3333, 0.429], ["C", 0.3333, 0.6667, 0.429], ["C", 0.3333, 0.1667, 0.429], ["C", 0.5, 0.5, 0.429], ["C", 0.6667, 0.8333, 0.429], ["C", 0.5, 1.0, 0.429], ["C", 0.6667, 0.3333, 0.429], ["C", 0.8333, 0.6667, 0.429], ["C", 0.8333, 0.1667, 0.429], ["Si", 1.0, 0.5, 0.3868], ["Si", 0.1667, 0.8333, 0.3868], ["Si", 0.0, 0.0, 0.3868], ["Si", 0.1667, 0.3333, 0.3868], ["Si", 0.3333, 0.6667, 0.3868], ["Si", 0.3333, 0.1667, 0.3868], ["Si", 0.5, 0.5, 0.3868], ["Si", 0.6667, 0.8333, 0.3868], ["Si", 0.5, 1.0, 0.3868], ["Si", 0.6667, 0.3333, 0.3868], ["Si", 0.8333, 0.6667, 0.3868], ["Si", 0.8333, 0.1667, 0.3868], ["C", 0.1667, 0.6667, 0.3727], ["C", 0.3333, 0.0, 0.3727], ["C", 0.1667, 0.1667, 0.3727], ["C", 0.3333, 0.5, 0.3727], ["C", 0.5, 0.8333, 0.3727], ["C", 0.5, 0.3333, 0.3727], ["C", 0.6667, 0.6667, 0.3727], ["C", 0.8333, 0.0, 0.3727], ["C", 0.6667, 0.1667, 0.3727], ["C", 0.8333, 0.5, 0.3727], ["C", 0.0, 0.8333, 0.3727], ["C", 0.0, 0.3333, 0.3727], ["H", 0.1667, 0.6667, 0.3488], ["H", 0.3333, 0.0, 0.3488], ["H", 0.1667, 0.1667, 0.3488], ["H", 0.3333, 0.5, 0.3488], ["H", 0.5, 0.8333, 0.3488], ["H", 0.5, 0.3333, 0.3488], ["H", 0.6667, 0.6667, 0.3488], ["H", 0.8333, 0.0, 0.3488], ["H", 0.6667, 0.1667, 0.3488], ["H", 0.8333, 0.5, 0.3488], ["H", 0.0, 0.8333, 0.3488], ["H", 0.0, 0.3333, 0.3488], ["Si", 0.0033, 0.5023, 0.9985], ["Si", 0.1677, 0.8343, 0.0009], ["Si", 0.0015, 0.0048, 0.9984], ["Si", 0.1679, 0.3388, 0.001], ["Si", 0.3355, 0.6695, 0.0011], ["Si", 0.3319, 0.1692, 0.9985], ["Si", 0.5003, 0.5019, 0.9996], ["Si", 0.6689, 0.8341, 0.9995], ["Si", 0.5067, 0.0048, 0.0006], ["Si", 0.6711, 0.3306, 0.9982], ["Si", 0.8349, 0.6679, 0.9984], ["Si", 0.838, 0.1689, 0.0018], ["C", 0.1678, 0.6676, 0.0141], ["C", 0.3359, 0.003, 0.0131], ["C", 0.1667, 0.1693, 0.0135], ["C", 0.3362, 0.5033, 0.0145], ["C", 0.5031, 0.8357, 0.0139], ["C", 0.5028, 0.3341, 0.0119], ["C", 0.6686, 0.6673, 0.0133], ["C", 0.8348, 0.9993, 0.0138], ["C", 0.6701, 0.1687, 0.0147], ["C", 0.8352, 0.501, 0.0123], ["C", 0.0006, 0.8362, 0.0129], ["C", 0.002, 0.3379, 0.0146], ["Si", 0.1665, 0.6664, 0.0563], ["Si", 0.3338, 0.0008, 0.0559], ["Si", 0.1664, 0.1667, 0.0559], ["Si", 0.3339, 0.5006, 0.0565], ["Si", 0.5008, 0.8338, 0.0563], ["Si", 0.5007, 0.3334, 0.0553], ["Si", 0.6672, 0.6667, 0.0558], ["Si", 0.8337, 0.9994, 0.0561], ["Si", 0.667, 0.1673, 0.0565], ["Si", 0.8335, 0.5, 0.0554], ["Si", 0.9997, 0.8339, 0.0557], ["Si", 0.0003, 0.3346, 0.0564], ["C", 0.1667, 0.5, 0.0701], ["C", 0.3333, 0.8333, 0.0701], ["C", 0.1667, 1.0, 0.0701], ["C", 0.3333, 0.3333, 0.0701], ["C", 0.5, 0.6667, 0.0701], ["C", 0.5, 0.1667, 0.0701], ["C", 0.6667, 0.5, 0.0701], ["C", 0.8333, 0.8333, 0.0701], ["C", 0.6667, 1.0, 0.0701], ["C", 0.8333, 0.3333, 0.0701], ["C", 0.0, 0.6667, 0.0701], ["C", 0.0, 0.1667, 0.0701], ["Si", 0.1667, 0.5, 0.1124], ["Si", 0.3333, 0.8333, 0.1124], ["Si", 0.1667, 1.0, 0.1124], ["Si", 0.3333, 0.3333, 0.1124], ["Si", 0.5, 0.6667, 0.1124], ["Si", 0.5, 0.1667, 0.1124], ["Si", 0.6667, 0.5, 0.1124], ["Si", 0.8333, 0.8333, 0.1124], ["Si", 0.6667, 1.0, 0.1124], ["Si", 0.8333, 0.3333, 0.1124], ["Si", 0.0, 0.6667, 0.1124], ["Si", 0.0, 0.1667, 0.1124], ["C", 0.1667, 0.6667, 0.1264], ["C", 0.3333, 0.0, 0.1264], ["C", 0.1667, 0.1667, 0.1264], ["C", 0.3333, 0.5, 0.1264], ["C", 0.5, 0.8333, 0.1264], ["C", 0.5, 0.3333, 0.1264], ["C", 0.6667, 0.6667, 0.1264], ["C", 0.8333, 0.0, 0.1264], ["C", 0.6667, 0.1667, 0.1264], ["C", 0.8333, 0.5, 0.1264], ["C", 0.0, 0.8333, 0.1264], ["C", 0.0, 0.3333, 0.1264], ["Si", 0.1667, 0.6667, 0.1686], ["Si", 0.3333, 0.0, 0.1686], ["Si", 0.1667, 0.1667, 0.1686], ["Si", 0.3333, 0.5, 0.1686], ["Si", 0.5, 0.8333, 0.1686], ["Si", 0.5, 0.3333, 0.1686], ["Si", 0.6667, 0.6667, 0.1686], ["Si", 0.8333, 0.0, 0.1686], ["Si", 0.6667, 0.1667, 0.1686], ["Si", 0.8333, 0.5, 0.1686], ["Si", 0.0, 0.8333, 0.1686], ["Si", 0.0, 0.3333, 0.1686], ["C", 1.0, 0.5, 0.1825], ["C", 0.1667, 0.8333, 0.1825], ["C", 0.0, 0.0, 0.1825], ["C", 0.1667, 0.3333, 0.1825], ["C", 0.3333, 0.6667, 0.1825], ["C", 0.3333, 0.1667, 0.1825], ["C", 0.5, 0.5, 0.1825], ["C", 0.6667, 0.8333, 0.1825], ["C", 0.5, 1.0, 0.1825], ["C", 0.6667, 0.3333, 0.1825], ["C", 0.8333, 0.6667, 0.1825], ["C", 0.8333, 0.1667, 0.1825], ["Si", 1.0, 0.5, 0.2247], ["Si", 0.1667, 0.8333, 0.2247], ["Si", 0.0, 0.0, 0.2247], ["Si", 0.1667, 0.3333, 0.2247], ["Si", 0.3333, 0.6667, 0.2247], ["Si", 0.3333, 0.1667, 0.2247], ["Si", 0.5, 0.5, 0.2247], ["Si", 0.6667, 0.8333, 0.2247], ["Si", 0.5, 1.0, 0.2247], ["Si", 0.6667, 0.3333, 0.2247], ["Si", 0.8333, 0.6667, 0.2247], ["Si", 0.8333, 0.1667, 0.2247], ["C", 0.1667, 0.6667, 0.2388], ["C", 0.3333, 0.0, 0.2388], ["C", 0.1667, 0.1667, 0.2388], ["C", 0.3333, 0.5, 0.2388], ["C", 0.5, 0.8333, 0.2388], ["C", 0.5, 0.3333, 0.2388], ["C", 0.6667, 0.6667, 0.2388], ["C", 0.8333, 0.0, 0.2388], ["C", 0.6667, 0.1667, 0.2388], ["C", 0.8333, 0.5, 0.2388], ["C", 0.0, 0.8333, 0.2388], ["C", 0.0, 0.3333, 0.2388], ["H", 0.1667, 0.6667, 0.2627], ["H", 0.3333, 0.0, 0.2627], ["H", 0.1667, 0.1667, 0.2627], ["H", 0.3333, 0.5, 0.2627], ["H", 0.5, 0.8333, 0.2627], ["H", 0.5, 0.3333, 0.2627], ["H", 0.6667, 0.6667, 0.2627], ["H", 0.8333, 0.0, 0.2627], ["H", 0.6667, 0.1667, 0.2627], ["H", 0.8333, 0.5, 0.2627], ["H", 0.0, 0.8333, 0.2627], ["H", 0.0, 0.3333, 0.2627], ["O", 0.9257, 0.3336, 0.9105], ["Zr", 0.3269, 0.8657, 0.6767], ["O", 0.468, 0.8181, 0.9118], ["O", 0.4389, 0.1771, 0.8321], ["Zr", 0.4987, 0.332, 0.6782], ["O", 0.3284, 0.8942, 0.8597], ["O", 0.4069, 0.8797, 0.717], ["O", 0.8648, 0.5241, 0.7026], ["O", 0.4886, 0.9962, 0.6485], ["O", 0.858, 0.5533, 0.901], ["O", 0.0326, 0.1313, 0.7093], ["O", 0.2023, 0.0967, 0.876], ["O", 0.6093, 0.7709, 0.7113], ["O", 0.5441, 0.8084, 0.8548], ["Zr", 0.5595, 0.6412, 0.7488], ["O", 0.0175, 0.8706, 0.9174], ["O", 0.1589, 0.6803, 0.6978], ["O", 0.1683, 0.3584, 0.9651], ["Zr", 0.0302, 0.035, 0.8454], ["O", 0.565, 0.5055, 0.7098], ["O", 0.3224, 0.2521, 0.7049], ["Sr", 1.0, 0.9357, 0.7608], ["O", 0.5178, 0.5043, 0.6495], ["O", 0.9925, 0.9912, 0.6477], ["Sr", 0.2369, 0.4549, 0.8019], ["O", 0.5684, 0.3093, 0.7683], ["O", 0.8459, 0.1723, 0.966], ["O", 0.583, 0.038, 0.7934], ["O", 0.4378, 0.4596, 0.838], ["O", 0.8395, 0.6683, 0.9613], ["O", 0.1476, 0.2533, 0.9112], ["Zr", 0.4167, 0.1054, 0.8749], ["O", 0.7345, 0.7062, 0.7716], ["Zr", 0.9944, 0.6711, 0.9305], ["Sr", 0.8468, 0.5113, 0.765], ["O", 0.0642, 0.9307, 0.8148], ["O", 0.1602, 0.2287, 0.7658], ["Zr", 0.9918, 0.7152, 0.6811], ["O", 0.8668, 0.9345, 0.8787], ["Sr", 0.7909, 0.0118, 0.6885], ["O", 0.9831, 0.4932, 0.6498], ["O", 0.7597, 0.0214, 0.9154], ["O", 0.3285, 0.5252, 0.9023], ["Zr", 0.3474, 0.8674, 0.9379], ["Zr", 0.7836, 0.1176, 0.801], ["O", 0.1186, 0.7151, 0.7672], ["Zr", 0.6722, 0.6799, 0.6802], ["Zr", 0.3343, 0.7169, 0.8716], ["O", 0.169, 0.826, 0.9641], ["Zr", 0.2486, 0.6927, 0.7408], ["O", 0.3015, 0.0611, 0.7594], ["O", 0.8226, 0.1861, 0.6497], ["O", 0.4946, 0.5125, 0.9629], ["O", 0.8296, 0.6637, 0.6479], ["Zr", 0.1232, 0.4285, 0.9287], ["O", 0.4402, 0.4494, 0.776], ["O", 0.7374, 0.4948, 0.8204], ["Sr", 0.299, 0.9306, 0.8048], ["O", 0.7861, 0.1836, 0.8457], ["Zr", 0.7114, 0.0003, 0.8694], ["O", 0.315, 0.1692, 0.9623], ["O", 0.4467, 0.3051, 0.8909], ["Zr", 0.2939, 0.3385, 0.8725], ["O", 0.1753, 0.9366, 0.6932], ["O", 0.5176, 0.0086, 0.9635], ["O", 0.0143, 0.5126, 0.9613], ["O", 0.3311, 0.6899, 0.6501], ["O", 0.6676, 0.8211, 0.6488], ["O", 0.1602, 0.4721, 0.7356], ["Sr", 0.1812, 0.4757, 0.6806], ["O", 0.8208, 0.9768, 0.8262], ["O", 0.6063, 0.1325, 0.8936], ["O", 0.177, 0.6689, 0.9125], ["O", 0.8542, 0.2477, 0.7126], ["O", 0.5989, 0.2466, 0.6991], ["Zr", 0.8039, 0.3408, 0.6796], ["O", 0.6636, 0.6918, 0.9116], ["Zr", 0.8306, 0.8799, 0.9262], ["Zr", 0.7411, 0.1908, 0.9319], ["O", 0.6666, 0.8244, 0.9624], ["O", 0.9999, 0.0108, 0.961], ["O", 0.1857, 0.5636, 0.8473], ["O", 0.1331, 0.2515, 0.8403], ["O", 0.3426, 0.6803, 0.9638], ["Zr", 0.1778, 0.0877, 0.9273], ["O", 0.1644, 0.2949, 0.649], ["O", 0.3394, 0.1733, 0.6485], ["O", 0.6599, 0.3433, 0.6466], ["O", 0.1496, 0.8135, 0.6455], ["Zr", 0.147, 0.1006, 0.6786], ["O", 0.8469, 0.0576, 0.7616], ["O", 0.4121, 0.6917, 0.7653], ["O", 0.9235, 0.3235, 0.7816], ["Sr", 0.907, 0.4402, 0.8584], ["Zr", 0.0, 0.2539, 0.7449], ["Zr", 0.3516, 0.2556, 0.7503], ["O", 0.6804, 0.3134, 0.9614], ["Sr", 0.6928, 0.7113, 0.8297], ["O", 0.8702, 0.7907, 0.7001], ["Zr", 0.4907, 0.6615, 0.9341], ["Sr", 0.5654, 0.099, 0.7434], ["O", 0.3189, 0.0119, 0.9162], ["Zr", 0.5358, 0.3664, 0.8103], ["Sr", 0.6278, 0.4492, 0.9258]]}, "structure_after_r2scan": {"lattice_angstrom": [[9.228, 5.328, 0.0], [-9.228, 5.328, 0.0], [0.0, 0.0, 44.815]], "sites_fractional": [["Si", 0.9963, 0.4973, 0.6127], ["Si", 0.1607, 0.8283, 0.6095], ["Si", 0.9949, 0.9962, 0.611], ["Si", 0.1638, 0.3233, 0.6131], ["Si", 0.3319, 0.6709, 0.6134], ["Si", 0.3312, 0.1643, 0.6111], ["Si", 0.5001, 0.5005, 0.6121], ["Si", 0.6645, 0.8312, 0.6122], ["Si", 0.4982, 0.9996, 0.612], ["Si", 0.6635, 0.334, 0.6101], ["Si", 0.8305, 0.6644, 0.611], ["Si", 0.8299, 0.1697, 0.6132], ["C", 0.1636, 0.6626, 0.5975], ["C", 0.3307, 0.9977, 0.5976], ["C", 0.1642, 0.1615, 0.5971], ["C", 0.3307, 0.4993, 0.6002], ["C", 0.4993, 0.8332, 0.5982], ["C", 0.4964, 0.3329, 0.5974], ["C", 0.6648, 0.6655, 0.5975], ["C", 0.8297, 0.001, 0.5987], ["C", 0.6638, 0.1667, 0.5977], ["C", 0.8321, 0.4991, 0.5973], ["C", 0.9954, 0.8308, 0.5968], ["C", 0.9999, 0.332, 0.5989], ["Si", 0.166, 0.6651, 0.5555], ["Si", 0.333, 0.9998, 0.5554], ["Si", 0.1662, 0.1657, 0.5553], ["Si", 0.3327, 0.5001, 0.5564], ["Si", 0.4998, 0.8332, 0.5558], ["Si", 0.4991, 0.3334, 0.5552], ["Si", 0.6662, 0.6664, 0.5554], ["Si", 0.8324, 0.0005, 0.5559], ["Si", 0.6662, 0.1663, 0.5555], ["Si", 0.8336, 0.5, 0.5553], ["Si", 0.9989, 0.8328, 0.555], ["Si", 0.0002, 0.3331, 0.5562], ["C", 0.1667, 0.5, 0.5414], ["C", 0.3333, 0.8333, 0.5414], ["C", 0.1667, 1.0, 0.5414], ["C", 0.3333, 0.3333, 0.5414], ["C", 0.5, 0.6667, 0.5414], ["C", 0.5, 0.1667, 0.5414], ["C", 0.6667, 0.5, 0.5414], ["C", 0.8333, 0.8333, 0.5414], ["C", 0.6667, 1.0, 0.5414], ["C", 0.8333, 0.3333, 0.5414], ["C", 0.0, 0.6667, 0.5414], ["C", 0.0, 0.1667, 0.5414], ["Si", 0.1667, 0.5, 0.4991], ["Si", 0.3333, 0.8333, 0.4991], ["Si", 0.1667, 1.0, 0.4991], ["Si", 0.3333, 0.3333, 0.4991], ["Si", 0.5, 0.6667, 0.4991], ["Si", 0.5, 0.1667, 0.4991], ["Si", 0.6667, 0.5, 0.4991], ["Si", 0.8333, 0.8333, 0.4991], ["Si", 0.6667, 1.0, 0.4991], ["Si", 0.8333, 0.3333, 0.4991], ["Si", 0.0, 0.6667, 0.4991], ["Si", 0.0, 0.1667, 0.4991], ["C", 0.1667, 0.6667, 0.4851], ["C", 0.3333, 0.0, 0.4851], ["C", 0.1667, 0.1667, 0.4851], ["C", 0.3333, 0.5, 0.4851], ["C", 0.5, 0.8333, 0.4851], ["C", 0.5, 0.3333, 0.4851], ["C", 0.6667, 0.6667, 0.4851], ["C", 0.8333, 0.0, 0.4851], ["C", 0.6667, 0.1667, 0.4851], ["C", 0.8333, 0.5, 0.4851], ["C", 0.0, 0.8333, 0.4851], ["C", 0.0, 0.3333, 0.4851], ["Si", 0.1667, 0.6667, 0.4429], ["Si", 0.3333, 0.0, 0.4429], ["Si", 0.1667, 0.1667, 0.4429], ["Si", 0.3333, 0.5, 0.4429], ["Si", 0.5, 0.8333, 0.4429], ["Si", 0.5, 0.3333, 0.4429], ["Si", 0.6667, 0.6667, 0.4429], ["Si", 0.8333, 0.0, 0.4429], ["Si", 0.6667, 0.1667, 0.4429], ["Si", 0.8333, 0.5, 0.4429], ["Si", 0.0, 0.8333, 0.4429], ["Si", 0.0, 0.3333, 0.4429], ["C", 1.0, 0.5, 0.429], ["C", 0.1667, 0.8333, 0.429], ["C", 0.0, 0.0, 0.429], ["C", 0.1667, 0.3333, 0.429], ["C", 0.3333, 0.6667, 0.429], ["C", 0.3333, 0.1667, 0.429], ["C", 0.5, 0.5, 0.429], ["C", 0.6667, 0.8333, 0.429], ["C", 0.5, 1.0, 0.429], ["C", 0.6667, 0.3333, 0.429], ["C", 0.8333, 0.6667, 0.429], ["C", 0.8333, 0.1667, 0.429], ["Si", 1.0, 0.5, 0.3868], ["Si", 0.1667, 0.8333, 0.3868], ["Si", 0.0, 0.0, 0.3868], ["Si", 0.1667, 0.3333, 0.3868], ["Si", 0.3333, 0.6667, 0.3868], ["Si", 0.3333, 0.1667, 0.3868], ["Si", 0.5, 0.5, 0.3868], ["Si", 0.6667, 0.8333, 0.3868], ["Si", 0.5, 1.0, 0.3868], ["Si", 0.6667, 0.3333, 0.3868], ["Si", 0.8333, 0.6667, 0.3868], ["Si", 0.8333, 0.1667, 0.3868], ["C", 0.1667, 0.6667, 0.3727], ["C", 0.3333, 0.0, 0.3727], ["C", 0.1667, 0.1667, 0.3727], ["C", 0.3333, 0.5, 0.3727], ["C", 0.5, 0.8333, 0.3727], ["C", 0.5, 0.3333, 0.3727], ["C", 0.6667, 0.6667, 0.3727], ["C", 0.8333, 0.0, 0.3727], ["C", 0.6667, 0.1667, 0.3727], ["C", 0.8333, 0.5, 0.3727], ["C", 0.0, 0.8333, 0.3727], ["C", 0.0, 0.3333, 0.3727], ["H", 0.1667, 0.6667, 0.3488], ["H", 0.3333, 0.0, 0.3488], ["H", 0.1667, 0.1667, 0.3488], ["H", 0.3333, 0.5, 0.3488], ["H", 0.5, 0.8333, 0.3488], ["H", 0.5, 0.3333, 0.3488], ["H", 0.6667, 0.6667, 0.3488], ["H", 0.8333, 0.0, 0.3488], ["H", 0.6667, 0.1667, 0.3488], ["H", 0.8333, 0.5, 0.3488], ["H", 0.0, 0.8333, 0.3488], ["H", 0.0, 0.3333, 0.3488], ["Si", 0.0034, 0.5015, 0.9986], ["Si", 0.168, 0.8335, 0.0008], ["Si", 0.0017, 0.0038, 0.9985], ["Si", 0.1682, 0.338, 0.0009], ["Si", 0.3356, 0.6686, 0.0012], ["Si", 0.332, 0.1684, 0.9986], ["Si", 0.5005, 0.501, 0.9997], ["Si", 0.6689, 0.8332, 0.9996], ["Si", 0.5066, 0.0039, 0.0007], ["Si", 0.6713, 0.3298, 0.9983], ["Si", 0.8351, 0.667, 0.9985], ["Si", 0.8381, 0.168, 0.0017], ["C", 0.1681, 0.667, 0.0142], ["C", 0.336, 0.0024, 0.0132], ["C", 0.167, 0.1688, 0.0135], ["C", 0.3363, 0.5025, 0.0145], ["C", 0.5032, 0.835, 0.014], ["C", 0.503, 0.3334, 0.0119], ["C", 0.669, 0.6667, 0.0133], ["C", 0.8348, 0.9988, 0.0138], ["C", 0.6703, 0.1677, 0.0147], ["C", 0.8353, 0.5003, 0.0124], ["C", 0.0011, 0.8354, 0.0129], ["C", 0.0021, 0.3368, 0.0146], ["Si", 0.1665, 0.6661, 0.0562], ["Si", 0.3338, 0.0006, 0.0558], ["Si", 0.1663, 0.1666, 0.0558], ["Si", 0.3339, 0.5004, 0.0564], ["Si", 0.5008, 0.8336, 0.0562], ["Si", 0.5007, 0.3332, 0.0553], ["Si", 0.6672, 0.6665, 0.0558], ["Si", 0.8336, 0.9992, 0.056], ["Si", 0.6671, 0.167, 0.0564], ["Si", 0.8335, 0.4998, 0.0554], ["Si", 0.9998, 0.8337, 0.0556], ["Si", 0.0003, 0.3344, 0.0563], ["C", 0.1667, 0.5, 0.0701], ["C", 0.3333, 0.8333, 0.0701], ["C", 0.1667, 1.0, 0.0701], ["C", 0.3333, 0.3333, 0.0701], ["C", 0.5, 0.6667, 0.0701], ["C", 0.5, 0.1667, 0.0701], ["C", 0.6667, 0.5, 0.0701], ["C", 0.8333, 0.8333, 0.0701], ["C", 0.6667, 1.0, 0.0701], ["C", 0.8333, 0.3333, 0.0701], ["C", 0.0, 0.6667, 0.0701], ["C", 0.0, 0.1667, 0.0701], ["Si", 0.1667, 0.5, 0.1124], ["Si", 0.3333, 0.8333, 0.1124], ["Si", 0.1667, 1.0, 0.1124], ["Si", 0.3333, 0.3333, 0.1124], ["Si", 0.5, 0.6667, 0.1124], ["Si", 0.5, 0.1667, 0.1124], ["Si", 0.6667, 0.5, 0.1124], ["Si", 0.8333, 0.8333, 0.1124], ["Si", 0.6667, 1.0, 0.1124], ["Si", 0.8333, 0.3333, 0.1124], ["Si", 0.0, 0.6667, 0.1124], ["Si", 0.0, 0.1667, 0.1124], ["C", 0.1667, 0.6667, 0.1264], ["C", 0.3333, 0.0, 0.1264], ["C", 0.1667, 0.1667, 0.1264], ["C", 0.3333, 0.5, 0.1264], ["C", 0.5, 0.8333, 0.1264], ["C", 0.5, 0.3333, 0.1264], ["C", 0.6667, 0.6667, 0.1264], ["C", 0.8333, 0.0, 0.1264], ["C", 0.6667, 0.1667, 0.1264], ["C", 0.8333, 0.5, 0.1264], ["C", 0.0, 0.8333, 0.1264], ["C", 0.0, 0.3333, 0.1264], ["Si", 0.1667, 0.6667, 0.1686], ["Si", 0.3333, 0.0, 0.1686], ["Si", 0.1667, 0.1667, 0.1686], ["Si", 0.3333, 0.5, 0.1686], ["Si", 0.5, 0.8333, 0.1686], ["Si", 0.5, 0.3333, 0.1686], ["Si", 0.6667, 0.6667, 0.1686], ["Si", 0.8333, 0.0, 0.1686], ["Si", 0.6667, 0.1667, 0.1686], ["Si", 0.8333, 0.5, 0.1686], ["Si", 0.0, 0.8333, 0.1686], ["Si", 0.0, 0.3333, 0.1686], ["C", 1.0, 0.5, 0.1825], ["C", 0.1667, 0.8333, 0.1825], ["C", 0.0, 0.0, 0.1825], ["C", 0.1667, 0.3333, 0.1825], ["C", 0.3333, 0.6667, 0.1825], ["C", 0.3333, 0.1667, 0.1825], ["C", 0.5, 0.5, 0.1825], ["C", 0.6667, 0.8333, 0.1825], ["C", 0.5, 1.0, 0.1825], ["C", 0.6667, 0.3333, 0.1825], ["C", 0.8333, 0.6667, 0.1825], ["C", 0.8333, 0.1667, 0.1825], ["Si", 1.0, 0.5, 0.2247], ["Si", 0.1667, 0.8333, 0.2247], ["Si", 0.0, 0.0, 0.2247], ["Si", 0.1667, 0.3333, 0.2247], ["Si", 0.3333, 0.6667, 0.2247], ["Si", 0.3333, 0.1667, 0.2247], ["Si", 0.5, 0.5, 0.2247], ["Si", 0.6667, 0.8333, 0.2247], ["Si", 0.5, 1.0, 0.2247], ["Si", 0.6667, 0.3333, 0.2247], ["Si", 0.8333, 0.6667, 0.2247], ["Si", 0.8333, 0.1667, 0.2247], ["C", 0.1667, 0.6667, 0.2388], ["C", 0.3333, 0.0, 0.2388], ["C", 0.1667, 0.1667, 0.2388], ["C", 0.3333, 0.5, 0.2388], ["C", 0.5, 0.8333, 0.2388], ["C", 0.5, 0.3333, 0.2388], ["C", 0.6667, 0.6667, 0.2388], ["C", 0.8333, 0.0, 0.2388], ["C", 0.6667, 0.1667, 0.2388], ["C", 0.8333, 0.5, 0.2388], ["C", 0.0, 0.8333, 0.2388], ["C", 0.0, 0.3333, 0.2388], ["H", 0.1667, 0.6667, 0.2627], ["H", 0.3333, 0.0, 0.2627], ["H", 0.1667, 0.1667, 0.2627], ["H", 0.3333, 0.5, 0.2627], ["H", 0.5, 0.8333, 0.2627], ["H", 0.5, 0.3333, 0.2627], ["H", 0.6667, 0.6667, 0.2627], ["H", 0.8333, 0.0, 0.2627], ["H", 0.6667, 0.1667, 0.2627], ["H", 0.8333, 0.5, 0.2627], ["H", 0.0, 0.8333, 0.2627], ["H", 0.0, 0.3333, 0.2627], ["O", 0.9246, 0.3323, 0.9106], ["Zr", 0.326, 0.866, 0.6762], ["O", 0.4681, 0.816, 0.912], ["O", 0.4384, 0.1756, 0.8322], ["Zr", 0.4952, 0.3304, 0.6778], ["O", 0.3292, 0.8928, 0.8598], ["O", 0.4032, 0.8788, 0.7169], ["O", 0.862, 0.5224, 0.7023], ["O", 0.4886, 0.9967, 0.6485], ["O", 0.8578, 0.553, 0.9011], ["O", 0.0291, 0.1346, 0.7085], ["O", 0.2026, 0.0954, 0.8761], ["O", 0.6081, 0.7698, 0.7113], ["O", 0.5439, 0.8053, 0.8554], ["Zr", 0.5591, 0.6414, 0.7488], ["O", 0.0176, 0.8688, 0.9176], ["O", 0.157, 0.6795, 0.6974], ["O", 0.1704, 0.3581, 0.965], ["Zr", 0.0305, 0.0329, 0.8461], ["O", 0.5605, 0.5047, 0.7097], ["O", 0.3198, 0.2505, 0.7047], ["Sr", 0.0028, 0.9313, 0.7609], ["O", 0.515, 0.5032, 0.6496], ["O", 0.9906, 0.9899, 0.6476], ["Sr", 0.2368, 0.4525, 0.8015], ["O", 0.5683, 0.3072, 0.7684], ["O", 0.847, 0.1712, 0.9658], ["O", 0.5807, 0.0316, 0.7929], ["O", 0.4385, 0.4576, 0.8381], ["O", 0.8399, 0.6669, 0.9614], ["O", 0.1453, 0.2504, 0.9111], ["Zr", 0.4165, 0.1037, 0.875], ["O", 0.7329, 0.7034, 0.7721], ["Zr", 0.9943, 0.6692, 0.9307], ["Sr", 0.8427, 0.5077, 0.7635], ["O", 0.0632, 0.9277, 0.8156], ["O", 0.1614, 0.2324, 0.7648], ["Zr", 0.9911, 0.7157, 0.6809], ["O", 0.8658, 0.9284, 0.879], ["Sr", 0.7867, 0.0094, 0.6878], ["O", 0.9823, 0.4922, 0.6499], ["O", 0.7606, 0.0197, 0.9153], ["O", 0.3272, 0.5227, 0.9023], ["Zr", 0.3484, 0.867, 0.938], ["Zr", 0.7811, 0.114, 0.8011], ["O", 0.1148, 0.7185, 0.7667], ["Zr", 0.6711, 0.6789, 0.6801], ["Zr", 0.3338, 0.7152, 0.8719], ["O", 0.17, 0.8257, 0.964], ["Zr", 0.2432, 0.6921, 0.7404], ["O", 0.2995, 0.0626, 0.7602], ["O", 0.8218, 0.1859, 0.6497], ["O", 0.4953, 0.5109, 0.963], ["O", 0.8284, 0.6635, 0.648], ["Zr", 0.1212, 0.4253, 0.9288], ["O", 0.4413, 0.4489, 0.776], ["O", 0.7371, 0.4891, 0.8211], ["Sr", 0.2999, 0.9293, 0.8049], ["O", 0.7811, 0.1803, 0.8458], ["Zr", 0.7125, 0.997, 0.8693], ["O", 0.3158, 0.1679, 0.9623], ["O", 0.4445, 0.3021, 0.8915], ["Zr", 0.294, 0.3373, 0.8725], ["O", 0.1712, 0.9356, 0.6933], ["O", 0.5166, 0.0071, 0.9637], ["O", 0.014, 0.5113, 0.9615], ["O", 0.3301, 0.6902, 0.65], ["O", 0.6659, 0.8197, 0.6488], ["O", 0.1475, 0.4705, 0.7354], ["Sr", 0.1844, 0.4772, 0.6803], ["O", 0.8199, 0.9755, 0.8274], ["O", 0.6041, 0.1318, 0.8944], ["O", 0.177, 0.6673, 0.9125], ["O", 0.8404, 0.2388, 0.7134], ["O", 0.595, 0.2458, 0.699], ["Zr", 0.8013, 0.3385, 0.6793], ["O", 0.6629, 0.6891, 0.9121], ["Zr", 0.8302, 0.8772, 0.9265], ["Zr", 0.7397, 0.1879, 0.9321], ["O", 0.6662, 0.8233, 0.9625], ["O", 0.9998, 0.0089, 0.9612], ["O", 0.1881, 0.564, 0.8469], ["O", 0.1331, 0.2495, 0.8404], ["O", 0.343, 0.6796, 0.9639], ["Zr", 0.1784, 0.0865, 0.9276], ["O", 0.163, 0.2947, 0.6491], ["O", 0.3364, 0.1714, 0.6485], ["O", 0.6581, 0.3424, 0.6467], ["O", 0.1495, 0.8148, 0.6457], ["Zr", 0.1437, 0.1005, 0.6783], ["O", 0.85, 0.0542, 0.7627], ["O", 0.4051, 0.6852, 0.7645], ["O", 0.915, 0.3182, 0.7814], ["Sr", 0.9063, 0.438, 0.858], ["Zr", 0.9949, 0.2503, 0.7446], ["Zr", 0.3523, 0.2566, 0.75], ["O", 0.6807, 0.3121, 0.9616], ["Sr", 0.6947, 0.7083, 0.8308], ["O", 0.8689, 0.7899, 0.7003], ["Zr", 0.4898, 0.6591, 0.9345], ["Sr", 0.5673, 0.0988, 0.7428], ["O", 0.3172, 0.0091, 0.9161], ["Zr", 0.536, 0.3646, 0.8102], ["Sr", 0.627, 0.4459, 0.926]]}, "definitions": "The barrier for holes is the channel's valence edge less the insulator's, and that for electrons is the insulator's conduction edge less the channel's. By our own rule, the glass's valence edge passes over one filled level for every 20 anions, which in oxides usually puts it 0.2 to 0.7 eV under the highest, and with nitrogen can put it further. Its conduction edge passes over up to as many empty levels that are spread over fewer than ten atoms.", "run_times": ["r²SCAN and HSE06 on the channel's crystal (8 atoms): 8 s on 16 vCPUs (Intel Xeon).", "melt, quench and vibrations of the glass with PET-MAD, 6 runs (100 atoms): 2,258 to 2,387 s each on 4 vCPUs (AMD EPYC).", "r²SCAN relaxation of the glass in the DFT code, 6 runs (100 atoms): 114 to 453 s each on 16 vCPUs (AMD EPYC, Intel Xeon).", "levels of the glass in the DFT code, once with HSE06 and twice with dielectric-dependent PBE0, 6 runs (100 atoms): 224 to 895 s each on 16 vCPUs (AMD EPYC, Intel Xeon).", "melt and quench of the insulator on the channel with PET-MAD, 10 runs (272 atoms): 865 to 20,184 s each on 16 vCPUs (AMD EPYC, Intel Xeon).", "r²SCAN relaxation of the stack in the DFT code, 10 runs (368 atoms): 160 to 778 s each on 16 vCPUs (AMD EPYC, Intel Xeon)."]}